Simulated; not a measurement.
{"formula": "MgAg3Zn", "space_group": "C2/c", "property": "plasma frequency and Fermi velocity", "method": {"name": "r²SCAN", "program": "The DFT code and BoltzTraP2 26.3.1", "known_error": "In our tests on 28 metals, its plasma frequencies missed the measured ones by 13% in the median and were mostly too high, most of all in the magnets Fe and FeSn, at 1.7 and 2.6 times the measured."}, "notes": ["BoltzTraP2 interpolated the bands from 15971 irreducible k-points. The sums over the Fermi surface are at 300 K, without spin–orbit coupling. The plasma frequency is Drude's, unscreened. All electrons are taken to have one mean free path λ, which isn't calculated. Correlations that make electrons heavier are left out."], "values": {"plasma_frequency_eV": 7.86, "rms_fermi_velocity_1e5_m_per_s": 12.4, "resistivity_times_mean_free_path_1e-16_ohm_m2": 10.2, "lowest_plasma_frequency_eV": 6.91, "highest_plasma_frequency_eV": 8.59, "resistivity_times_mean_free_path_along_best_axis_1e-16_ohm_m2": 8.8, "resistivity_times_mean_free_path_along_worst_axis_1e-16_ohm_m2": 13.1}, "structure": {"cell": {"a": 4.824, "b": 14.77, "c": 4.826, "beta": 103.09}, "sites": [["Mg", "4e", 0, 0.1506, 0.25], ["Ag", "4e", 0, 0.552, 0.25], ["Ag", "4e", 0, 0.7493, 0.25], ["Ag", "4e", 0, 0.9462, 0.25], ["Zn", "4e", 0, 0.354, 0.25]], "relaxed_in": "r²SCAN", "starting_structure": "a calculated one from the Alexandria database"}, "ground_state": {"method": "r²SCAN", "program": "dft", "energy_above_hull_meV_per_atom": 17, "magnetic_order": "none"}, "notes_on_the_results": {"notes": ["The plasma frequency is 8.59 eV at 6° from [10−1], 7.98 at 6° from [101] and 6.91 along b, with a root mean square of 7.86. On their own k-mesh, these sums have 0.26 states per eV and atom at the Fermi level.", "The resistivity times λ is 8.80 × 10⁻¹⁶ Ω m² at 7° from [10−1], 9.71 at 7° from [101] and 13.1 along b, with a harmonic mean of 10.2.", "The remaining notes are on the crystal's structure and ground state.", "The crystal's relaxation began in space group P-1 with 10 atoms in the primitive cell, and ended within 0.03 Å of the higher symmetry of space group C2/c."]}, "run_times": {"this_property": ["r²SCAN single point with band energies, 30 runs (10 atoms, 320 k-points): from 12 s (bands at 320 k-points) to 61 s (bands at 998 k-points) on 16 vCPUs, summing to 17 min.", "BoltzTraP2, band interpolation and Boltzmann transport, 3 runs (10 atoms, 6 bands): from 16 s (242 irreducible k-points) to 25 s (1,871 irreducible k-points) on 4 vCPUs (AMD EPYC), summing to 59 s.", "BoltzTraP2, band interpolation and Boltzmann transport, 2 runs (10 atoms, 6 bands): 66 s (5,468 irreducible k-points) and 13 min (15,971 irreducible k-points) on 32 vCPUs.", "Together these used 12 vCPU-hours."]}}